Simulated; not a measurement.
{"formula": "CrIr2Pt", "space_group": "P4/mmm", "property": "magnetocrystalline anisotropy and orbital moments", "method": {"name": "r²SCAN with spin–orbit coupling, in the projected form, by second variation, summed by tetrahedra", "program": "dft", "known_error": "On 20 ferromagnetic metals in our tests, given their measured structures and orders, it had the measured easy direction for 16 and the anisotropy constant within a factor of two for 10, but another order can reverse its sign. r²SCAN has no unique form for spins that can tilt. On 60 random magnets with small cells, in the DFT code but with smearing, older PAW data and coarser k-meshes, the spin–orbit part in its multicollinear form, which we trust less, differed from the projected form's by a median of 21%, and had the other sign for 6. In the projected form, second variation came within 10% of self-consistent runs for 56 of the 58 of those that had both."}, "notes": ["The anisotropy is for 0 K, and includes the dipolar energy. We haven't tested the orbital moments against measurements.", "The remaining notes are on the crystal's structure and ground state.", "r²SCAN puts the magnetic metals Cr, Fe and Co too low in energy beside many of their compounds, so one that has been made can seem unstable, most of all where that element is among its competing phases.", "r²SCAN can give a metal moments that are too large, or that the real one lacks, and can choose the wrong order."], "caution": "Some of these results are doubtful; see the notes after them.", "structure": {"cell": {"a": 3.838, "c": 3.818}, "sites": [["Cr", "1a", 0, 0, 0], ["Ir", "2e", 0, 0.5, 0.5], ["Pt", "1c", 0.5, 0.5, 0]], "relaxed_in": "r²SCAN", "starting_structure": "a calculated one from the Alexandria database"}, "values": {"anisotropy_constant_MJ_per_m3": -0.71, "anisotropy_energy_meV_per_magnetic_atom": -0.25, "easy_plane_at_right_angles_to": "c", "direction_is_clear_of_the_k_point_error": true, "field_that_turns_it_out_of_the_plane_T": 4.3, "spin_magnetisation_T": 0.41, "orbital_moments_μB": {"spins along c": {"Cr": 0.057, "Ir": 0.085, "Pt": 0.059}, "spins along a": {"Cr": 0.077, "Ir": 0.095, "Pt": 0.037}}}, "ground_state": {"method": "r²SCAN", "program": "dft", "energy_above_hull_meV_per_atom": 56, "magnetic_order": "ferromagnetic"}, "notes_on_the_results": {"notes": ["Spin–orbit coupling is added to the collinear state by second variation. In r²SCAN the spin moments within atomic spheres are Cr 2.58, Ir −0.26, Pt −0.10 μB.", "The spins lie in the plane at right angles to c. Along c they cost 0.248 meV per magnetic atom more, so K = −0.71 MJ/m³, to within about 0.17 from the k-points and how they are summed.", "In meV per magnetic atom, the energy along a less that along c is made of −0.276 from spin–orbit coupling in second variation with smearing, +0.034 from removing the smearing and −0.006 from the dipolar fields between the atoms (without a sample's shape). Half the change in each element's spin–orbit energy is Cr +0.186, Ir −2.765, Pt +2.068. That splits what two elements cause together equally between them, and would add up to the first part if second order were exact.", "Orbital moments are means over a site's atoms, projected on orthogonalised (Löwdin) atomic orbitals, in second variation, and positive where parallel to the atom's spin.", "As a magnet it has no easy axis, and so no magnetic hardness.", "The elements' parts nearly cancel, so second variation may be far off a self-consistent result.", "The dipolar part is summed over the spin density of the run without spin–orbit coupling. It leaves out each atom's field on itself, taking an atom to be all the points that lie nearest to it. With touching spheres as the atoms, it would be −0.007 meV per magnetic atom, in place of −0.006.", "In its projected form, r²SCAN sees the spin density only along the direction that is being tested, so a tilt of the spins away from that direction has no exchange field.", "By the DFT code's own check, second variation's spin–orbit part may be off even in sign, through terms of higher order in the coupling or too coarse a k-mesh.", "The finest k-mesh has 18,522 points. The directions' energies are summed on it by tetrahedra, which have no smearing but converge more slowly with the k-mesh. The density, the spin and orbital moments and the elements' shares have a Gaussian smearing of 0.1 eV. The PAW data and the cutoff, of 627 eV, are the defaults of the DFT code."]}, "run_times": {"this_property": ["r²SCAN single point (4 atoms, 686 k-points, spin-polarised): 15 s on 4 vCPUs (Intel Xeon).", "NumPy and SciPy, dipolar sum over the spin density: 2 s on 4 vCPUs (Intel Xeon).", "r²SCAN single point with force-theorem magnetic anisotropy, continued from the converged state, 2 runs (4 atoms, 686 k-points, spin-polarised): 1.9 min (5,488-point k-mesh for the non-self-consistent bands) and 3.5 min (18,522-point k-mesh for the non-self-consistent bands) on 4 vCPUs (Intel Xeon).", "Together these used 23 vCPU-minutes."]}}